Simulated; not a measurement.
{"property": "energy of a planar fault", "host": "AlAs", "host_structure": "zinc-blende", "fault": "coherent twin boundary on (1 1 1)", "condition": "2×10²⁰ free electrons per cm³", "series": ["The coherent twin boundary on (1 1 1) in zinc-blende AlAs, by free carriers"], "definition": "The energy is the excess over the perfect crystal, for each unit of the fault's area. The twin is a rotated one, which keeps the crystal's polarity. The carriers have a uniform background of opposite charge in place of dopants, in the neutral crystal's lattice. The smearing weakens their binding, and a deep level can draw only on the carriers of this short cell.", "method": "r²SCAN, with plane waves and PAW, in a periodic cell of 44 atoms with no vacuum, and two boundaries in its 72 Å. The stacking defines the structure, so none was searched for. The atoms and the cell relaxed along the normal, keeping the threefold symmetry. The plane waves faded out smoothly about a cutoff of 390 eV, with Gaussian smearing of 0.1 eV, and energies are taken to zero width. It was relaxed on 13×13×1 k-points, and its energy is on 25×25×2. The DFT code's search for lower electronic states ran on each final structure, and included magnetic ones. HSE06, PBEsol and LDA repeated it as single points on r²SCAN's structures, at 300, 300 and 300 eV. The structures were scaled by 0.999 for PBEsol and 0.991 for LDA, which brings the pure host to that functional's own volume. HSE06 took the coarser mesh, and its energies add r²SCAN's change from that to the finer one. There is no spin–orbit coupling, and no vibration or temperature. Neighbours are listed out to 3.00 Å, or to 1.22 times the nearest one's distance if that is more.", "known_errors": "Against measured intrinsic, I2 and single Shockley faults in 20 semiconductors, the median error was 10% (6 mJ/m²) in r²SCAN, 11% in HSE06, 18% in PBEsol and 29% in LDA. r²SCAN missed by a factor of 1.7 to 4.6 in ZnO, where it was low, and in GaN, InN, BeO, ZnS and ZnSe, where it was high. Other stackings' energies weren't checked. Cells half as long again moved 14 faults' energies by 1.2 mJ/m² (0.5%) on average, and at most by 9 (2.5%). The effect of strain or of carriers hasn't been checked against measurements.", "fault_energy_mJ_per_m2": {"r2SCAN": 16.5, "HSE06": 14.8, "PBEsol": 11.5, "LDA": 12.2}, "agreement": "The methods agree on the sign. They span 5, or 36% of their mean size.", "at_the_fault_r2SCAN": {"energy_for_each_cell_of_the_plane_meV": 14.3, "area_of_that_cell_ang2": 13.96, "on_the_coarser_mesh_mJ_per_m2": 16.1, "expansion_along_the_normal_ang": 0.01, "layers_by_cubic_or_hexagonal_stacking": "ccccchcccccccccchccccc", "nearest_inequivalent_atoms": [{"element": "As", "height_ang": -5.34, "stacking": "cubic", "neighbours_ang": "4 Al at 2.458", "bader_charge_e": -2.12}, {"element": "Al", "height_ang": -4.52, "stacking": "cubic", "neighbours_ang": "4 As at 2.458", "bader_charge_e": 2.11}, {"element": "As", "height_ang": -2.06, "stacking": "cubic", "neighbours_ang": "4 Al at 2.461", "bader_charge_e": -2.12}, {"element": "Al", "height_ang": -1.23, "stacking": "hexagonal", "neighbours_ang": "3 As at 2.461, 1 As at 2.468", "bader_charge_e": 2.1}, {"element": "As", "height_ang": 1.23, "stacking": "hexagonal", "neighbours_ang": "3 Al at 2.459, 1 Al at 2.468", "bader_charge_e": -2.11}, {"element": "Al", "height_ang": 2.05, "stacking": "cubic", "neighbours_ang": "4 As at 2.459", "bader_charge_e": 2.11}, {"element": "As", "height_ang": 4.51, "stacking": "cubic", "neighbours_ang": "4 Al at 2.459", "bader_charge_e": -2.11}, {"element": "Al", "height_ang": 5.33, "stacking": "cubic", "neighbours_ang": "4 As at 2.459", "bader_charge_e": 2.11}]}, "perfect_crystal_r2SCAN": {"space_group": "F-43m (216)", "unstrained_cell_to_which_the_indices_refer": {"a_ang": 5.679, "b_ang": 5.679, "c_ang": 5.679, "alpha": 90.0, "beta": 90.0, "gamma": 90.0}, "bulk_modulus_at_fixed_shape_and_sites_GPa": 76, "unstrained_gap_eV": 1.81, "atoms": [{"element": "As", "neighbours_ang": "4 Al at 2.459", "bader_charge_e": -2.12}, {"element": "Al", "neighbours_ang": "4 As at 2.459", "bader_charge_e": 2.11}]}, "structure_r2SCAN": {"space_group": "P6_3mc (186)", "cell_ang": [[4.016, 0.0, 0.0], [2.008, 3.478, 0.0], [0.0, 0.0, 72.151]], "atoms_ang": ["Al 0.000 0.000 -0.011", "As 0.000 0.000 2.448", "Al 4.016 2.318 3.267", "As 4.016 2.318 5.727", "Al 2.008 1.159 6.545", "As 2.008 1.159 9.005", "Al 0.000 0.000 9.823", "As 0.000 0.000 12.283", "Al 4.016 2.318 13.100", "As 4.016 2.318 15.560", "Al 2.008 1.159 16.386", "As 2.008 1.159 18.854", "Al 4.016 2.318 19.674", "As 4.016 2.318 22.133", "Al 0.000 0.000 22.954", "As 0.000 0.000 25.411", "Al 2.008 1.159 26.232", "As 2.008 1.159 28.690", "Al 4.016 2.318 29.509", "As 4.016 2.318 31.968", "Al 0.000 0.000 32.787", "As 0.000 0.000 35.246", "Al 2.008 1.159 36.065", "As 2.008 1.159 38.524", "Al 4.016 2.318 39.343", "As 4.016 2.318 41.802", "Al 0.000 0.000 42.621", "As 0.000 0.000 45.081", "Al 2.008 1.159 45.898", "As 2.008 1.159 48.359", "Al 4.016 2.318 49.176", "As 4.016 2.318 51.636", "Al 0.000 0.000 52.462", "As 0.000 0.000 54.930", "Al 4.016 2.318 55.750", "As 4.016 2.318 58.208", "Al 2.008 1.159 59.029", "As 2.008 1.159 61.487", "Al 0.000 0.000 62.307", "As 0.000 0.000 64.765", "Al 4.016 2.318 65.585", "As 4.016 2.318 68.043", "Al 2.008 1.159 68.863", "As 2.008 1.159 71.321"]}, "notes_on_the_results": {"doubts": ["In HSE06 the DFT code warned of excitonic_instability. That is a numerical caution on a cell with little or no gap, and not a finding."]}, "run_times": ["r²SCAN relaxation of the perfect crystal, in the DFT code (2 atoms): 7 s on 8 vCPUs (AMD EPYC).", "r²SCAN relaxation of a fault, with single points of it and of the perfect crystal, in the DFT code (44 atoms): 837 s on 16 vCPUs (Intel Xeon 6975P-C).", "HSE06 single points on r²SCAN's structures, in the DFT code (44 atoms): 1,014 s on 32 vCPUs (Intel Xeon).", "PBEsol search for the perfect crystal's volume, in the DFT code (2 atoms): 4 s on 8 vCPUs (AMD EPYC).", "PBEsol single points on r²SCAN's structures, in the DFT code (44 atoms): 478 s on 16 vCPUs (Intel Xeon).", "LDA search for the perfect crystal's volume, in the DFT code (2 atoms): 10 s on 8 vCPUs (Intel Xeon).", "LDA single points on r²SCAN's structures, in the DFT code (44 atoms): 772 s on 16 vCPUs (Intel Xeon)."]}